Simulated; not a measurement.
{"formula": "C14H26N2O10", "space_group": "P1", "property": "orbital make-up of the electronic states", "method": {"name": "r²SCAN+rVV10, with Löwdin's projections of the states", "program": "our DFT code", "known_error": "In our tests on 61 crystals, our DFT code and VASP agreed within 0.05 eV on a centre and 1 point on a share nine times in ten, but another choice of orbitals often changes a share by 10 to 60% of itself, and typically moves a centre by 0.1 eV, or by 0.3 for an early metal's d and 0.7 for a metal's p."}, "notes": ["Our DFT code projects the states on free atoms' orbitals, made orthogonal by Löwdin's method, and our own script averages over energy, so counts and shares are approximate.", "A shell's centre is the mean energy of the middle 80% of its filled states, over all its element's atoms, and its marks are the means around their 10% and 90% points. Its count includes its share of the bonds, so a formally empty shell has one too.", "Energies are from the valence-band top, and states are counted down to −12 eV. A shell may have gaps between its marks, so its centre is a mean and needn't be a level. Weight in a distant band can pull a mark far out, and the centre too.", "The shares of the highest filled and the lowest empty state are means over any states that are degenerate with them. Those within 0.3 eV can differ, since a flatter band nearby can outweigh that state.", "The rest of the states lies in shells that aren't named, such as most elements' outer s, or in no orbital, as between the atoms.", "The remaining notes are on the crystal's structure and ground state.", "In a crystal of molecules, the gap in r²SCAN+rVV10 was typically 35 to 45% narrower than by G₀W₀ in our tests."], "caution": "Some of these results are doubtful; see the notes after them.", "values": {"filled_shells": {"C 2p": {"electrons_per_atom": 2.6, "centre_eV": -5.22, "lower_mark_eV": -8.8, "upper_mark_eV": -2.6}, "H 1s": {"electrons_per_atom": 0.6, "centre_eV": -5.5, "lower_mark_eV": -10.5, "upper_mark_eV": -2.8}, "O 2p": {"electrons_per_atom": 4.7, "centre_eV": -3.16, "lower_mark_eV": -7.7, "upper_mark_eV": -0.4}, "N 2p": {"electrons_per_atom": 3.3, "centre_eV": -6.81, "lower_mark_eV": -11.2, "upper_mark_eV": -3.1}}, "shares_within_0.3_eV_of_the_valence_band_top_percent": {"O 2p": 78, "C 2p": 14, "H 1s": 4, "N 2p": 1, "the rest": 3}, "shares_within_0.3_eV_of_the_conduction_band_bottom_percent": {"C 2p": 49, "O 2p": 32, "H 1s": 10, "the rest": 9}, "shares_of_the_highest_filled_state_percent": {"O 2p": 70, "C 2p": 19, "H 1s": 6, "N 2p": 1, "the rest": 4}, "shares_of_the_lowest_empty_state_percent": {"C 2p": 49, "O 2p": 33, "H 1s": 10, "the rest": 8}}, "structure": {"cell": {"a": 5.803, "b": 7.497, "c": 10.626, "alpha": 69.17, "beta": 73.63, "gamma": 86.11}, "sites": [["C", "1a", 0, 0, 0], ["C", "1a", 0.0017, 0.9561, 0.6976], ["C", "1a", 0.188, 0.0521, 0.8592], ["C", "1a", 0.2089, 0.9341, 0.7643], ["C", "1a", 0.2173, 0.2934, 0.2377], ["C", "1a", 0.288, 0.6352, 0.1741], ["C", "1a", 0.332, 0.1024, 0.2575], ["C", "1a", 0.5228, 0.4016, 0.314], ["C", "1a", 0.5729, 0.8688, 0.3887], ["C", "1a", 0.6366, 0.2094, 0.336], ["C", "1a", 0.6797, 0.4288, 0.839], ["C", "1a", 0.6965, 0.5512, 0.6854], ["C", "1a", 0.8767, 0.4958, 0.5723], ["C", "1a", 0.88, 0.4743, 0.8926], ["H", "1a", 0.0854, 0.2947, 0.3337], ["H", "1a", 0.1065, 0.4877, 0.6739], ["H", "1a", 0.164, 0.2014, 0.8005], ["H", "1a", 0.1343, 0.3288, 0.1522], ["H", "1a", 0.2062, 0.7814, 0.8272], ["H", "1a", 0.1503, 0.6329, 0.2688], ["H", "1a", 0.1942, -0.0083, 0.2889], ["H", "1a", 0.2066, 0.6571, 0.0894], ["H", "1a", 0.3607, 0.049, 0.882], ["H", "1a", 0.3232, 0.0409, 0.4641], ["H", "1a", 0.3272, 0.4583, 0.8857], ["H", "1a", 0.3904, 0.4055, 0.409], ["H", "1a", 0.4272, 0.7446, 0.1434], ["H", "1a", 0.4333, 0.7568, 0.4286], ["H", "1a", 0.4633, 0.1009, 0.1613], ["H", "1a", 0.5592, -0.0307, 0.6978], ["H", "1a", 0.5342, 0.453, 0.109], ["H", "1a", 0.5211, 0.5456, 0.6685], ["H", "1a", 0.6726, 0.8482, 0.4649], ["H", "1a", 0.662, 0.5117, 0.2815], ["H", "1a", 0.6938, 0.8723, 0.2886], ["H", "1a", 0.699, 0.2775, 0.8475], ["H", "1a", 0.7138, 0.1736, 0.4239], ["H", "1a", 0.7365, 0.6998, 0.6688], ["H", "1a", 0.7732, 0.2083, 0.2417], ["H", "1a", 0.7878, 0.9113, 0.9204], ["O", "1a", 0.0425, -0.0082, 0.5696], ["O", "1a", 0.0375, 0.0356, 0.0962], ["O", "1a", 0.0927, 0.4965, 0.8098], ["O", "1a", 0.0995, 0.4718, 0.5819], ["O", "1a", 0.4247, -0.0115, 0.6555], ["O", "1a", 0.459, 0.4528, 0.9283], ["O", "1a", 0.7897, 0.9289, 0.7814], ["O", "1a", 0.7941, 0.9194, 0.0156], ["O", "1a", 0.8226, 0.4802, 0.4738], ["O", "1a", 0.8319, 0.482, 0.0117], ["N", "1a", 0.4003, 0.4465, 0.2011], ["N", "1a", 0.4567, 0.0554, 0.3694]], "relaxed_in": "r²SCAN+rVV10", "starting_structure": "a measured one from the Crystallography Open Database"}, "ground_state": {"method": "r²SCAN+rVV10", "program": "our DFT code", "energy_above_hull_meV_per_atom": 146, "magnetic_order": "none"}, "notes_on_the_results": {"notes": ["What a shell has below the lowest energy that is counted, as in the 2s bands of N, O and F, is left out, so its count can be short. That limit may run through a band here, so the marks and centres of H 1s and N 2p may depend on it.", "The remaining notes are on the crystal's structure and ground state.", "Its volume ends 7% smaller than in the measured structure from which it began. The calculation leaves out thermal and zero-point expansion."]}, "run_times": {"this_property": ["Our DFT code, r²SCAN+rVV10 single point with density of states (52 atoms, 60 k-points, 480-point k-mesh for the density of states): 2.8 min on 16 vCPUs (AMD EPYC)."]}}